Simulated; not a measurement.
{"formula": "CdAlBiTe", "space_group": "R3m", "property": "effective masses", "method": {"name": "HSE06 with spin–orbit coupling and without phonons, as the bare bands' conductivity masses, averaged over each edge's carriers at 300 K", "program": "dft"}, "notes": ["The remaining notes are on the crystal's structure and ground state.", "Without spin–orbit coupling, the gap in r²SCAN+rVV10 of a compound of Pb, Bi or Po can be far wider than the real one, as it is in PbTe and Bi₂Te₃.", "With spin–orbit coupling a gap in r²SCAN+rVV10 is usually too narrow, so it needn't be nearer the real one than the gap without."], "caution": "Some of these results are doubtful; see the notes after them.", "values": {"electron_mass_mₑ": 0.022, "electron_mass_in_the_lightest_direction_mₑ": 0.017, "electron_mass_in_the_heaviest_direction_mₑ": 0.052, "electron_density_of_states_mass_mₑ": 0.019, "effective_density_of_conduction_states_at_300_K_per_cm3": 6.6e+16, "hole_mass_mₑ": 0.082, "hole_mass_in_the_lightest_direction_mₑ": 0.057, "hole_mass_in_the_heaviest_direction_mₑ": 0.75, "hole_density_of_states_mass_mₑ": 0.13, "effective_density_of_valence_states_at_300_K_per_cm3": 1.2e+18}, "structure": {"cell": {"a": 4.522, "c": 22.387}, "sites": [["Cd", "3a", 0, 0, 0], ["Al", "3a", 0, 0, 0.4989], ["Bi", "3a", 0, 0, 0.1271], ["Te", "3a", 0, 0, 0.6175]], "relaxed_in": "r²SCAN+rVV10", "starting_structure": "a calculated one, made by putting other elements into a structure from the Materials Project or the Crystallography Open Database and relaxing it with the learned potential PET-OMat"}, "ground_state": {"method": "r²SCAN+rVV10", "program": "dft", "energy_above_hull_meV_per_atom": 13, "magnetic_order": "none"}, "notes_on_the_results": {"notes": ["Electrons at 300 K, from the DFT code's levels in HSE06, with spin–orbit coupling. The sums are on a k-mesh of 2,120,640 points, which is filled where there are carriers. HSE06's levels were found at 118 distinct points, and give a gap of 0.09 eV. The electrons lie in one valley at Γ.", "Over all their valleys, the conductivity mass is 0.017 mₑ in the ab plane and 0.052 along c, with a harmonic mean of 0.022. The density-of-states mass is 0.019 mₑ, and so the complexity factor is 0.8, which is that mass over the conductivity mass's harmonic mean in all three directions, both unrounded, to the power 3/2. Among the calculated states within 0.1 eV of the edge, the next band lies at least 1.09 eV higher at the same wavevector.", "The least direct gap is only 0.09 eV. Light masses often go nearly as that gap, and then share HSE06's error in it. Their mean at 300 K can be well above the mass at the edge itself.", "Holes at 300 K, from the DFT code's levels in HSE06, with spin–orbit coupling. The sums are on a k-mesh of 730,080 points, which is filled where there are carriers. HSE06's levels were found at 541 distinct points, and give a gap of 0.09 eV. The holes lie in one valley at Γ.", "Over all their valleys, the conductivity mass is 0.057 mₑ in the ab plane and 0.75 along c, with a harmonic mean of 0.082. The density-of-states mass is 0.13 mₑ, and so the complexity factor is 2.0, which is that mass over the conductivity mass's harmonic mean in all three directions, both unrounded, to the power 3/2. Among the calculated states within 0.1 eV of the edge, the next band lies at least 0.23 eV lower at the same wavevector."], "on_the_method": {"known_error": "We have no test on so narrow a gap, and in our tests on 15 crystals without moments and with gaps over 1 eV, HSE06's electron masses were typically 10% from the measured ones, while holes' are less sure."}}, "run_times": {"this_property": ["HSE06 single point (4 atoms, 108 k-points): 15 s on 16 vCPUs (AMD EPYC).", "r²SCAN single point with band energies, 2 runs (4 atoms, 49 k-points, bands at 53 k-points): 9 to 10 s each on 4 vCPUs (AMD EPYC).", "r²SCAN+SOC single point with band energies, 2 runs (4 atoms, 49 k-points, bands at 53 k-points): 43 to 46 s each on 4 vCPUs (AMD EPYC).", "HSE06+SOC single point with band energies, 38 runs (4 atoms, 64 k-points): from 47 s (bands at 1 k-point) to 13 min (bands at 34 k-points) on 16 vCPUs, summing to 2.9 h.", "Together these used 47 vCPU-hours."]}}